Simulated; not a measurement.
{"formula": "La2GeAt2", "space_group": "P-3m1", "property": "spin–orbit splittings at the band edges", "method": {"name": "r²SCAN with spin–orbit coupling", "program": "dft", "known_error": "In our tests on 11 semiconductors with no atom heavier than tellurium, r²SCAN's split-off energies were typically 5% under the measured ones (in Carrier and Wei, arXiv:cond-mat/0403409), while its gaps are usually too narrow, and its spin splittings have had only one test against measurement (Sakano et al., arXiv:1205.3005)."}, "notes": ["The bands, and so the gap, were made self-consistent with spin–orbit coupling, with no atom moved.", "The crystal has an inversion, which with time reversal keeps every level twofold, so no band's spins are split.", "The remaining notes are on the crystal's structure and ground state.", "Nearly all the compounds of At from which the hull is built are copies of like elements' compounds, so a missing competing phase is likelier than usual.", "Spin–orbit coupling, left out unless a result names it, is strong in At. In our r²SCAN tests it raised four astatides' formation energies by 0.2 eV per At atom, lowered KAtF₄'s by as much, and narrowed the astatides' gaps by up to 0.9 eV.", "The ground state's two gaps alone don't show whether spin–orbit coupling has inverted the bands.", "With spin–orbit coupling a gap in r²SCAN+rVV10 is usually too narrow, unless the bands are inverted, so it needn't be nearer the real one than the gap without."], "caution": "Some of these results are doubtful; see the notes after them.", "structure": {"cell": {"a": 4.492, "c": 11.165}, "sites": [["La", "2d", "1/3", "2/3", 0.1496], ["Ge", "1a", 0, 0, 0], ["At", "2d", "1/3", "2/3", 0.6549]], "relaxed_in": "r²SCAN+rVV10", "starting_structure": "a guess, made by putting other elements into another crystal's structure, with its cell estimated from like compounds, by learned potentials and a fit to DFT's volumes"}, "values": {"r²SCAN_gap_without_the_coupling_eV": 0.55, "r²SCAN_gap_with_the_coupling_eV": 0.31, "valence_top_at": "Γ", "conduction_bottom_at": "M", "valence_spin_splitting_meV": 0, "valence_spin_splitting_coefficient_α_eV_Å": 0, "conduction_spin_splitting_meV": 0, "conduction_spin_splitting_coefficient_α_eV_Å": 0}, "ground_state": {"method": "r²SCAN+rVV10", "program": "dft", "energy_above_hull_meV_per_atom": 0, "magnetic_order": "none"}, "notes_on_the_results": {"notes": ["In so narrow a gap the coupling may have inverted the bands, which this calculation doesn't check.", "Without the coupling, the valence edge at Γ has three levels within 418 meV. With it, the second pair of levels there lies 118 meV lower than the first, and the third 722 meV lower. The closest fit to one threefold level has a split-off energy of 528 meV. That doesn't count as a value, since levels so far apart may be unrelated, and fit by chance.", "Without the coupling, the conduction edge isn't a threefold level that lies clear of the other bands, so it gets no split-off energy.", "The remaining notes are on the crystal's structure and ground state.", "At its size, the gap in r²SCAN+rVV10 is typically 20 to 40% too narrow, by our tests, and can be under half the real one."]}, "run_times": {"this_property": ["r²SCAN single point, 2 runs (5 atoms): 3 s (50 k-points) and 9 s (243 k-points) on 4 vCPUs (AMD EPYC).", "r²SCAN single point with band energies, 2 runs (5 atoms, 144 k-points): 8 s (bands at 13 k-points) and 11 s (bands at 70 k-points) on 4 vCPUs (AMD EPYC).", "r²SCAN+SOC single point with band energies (5 atoms, 72 k-points, with a search for the band edges over many further k-points): 45 s on 16 vCPUs (AMD EPYC).", "Together these used 14 vCPU-minutes."]}}